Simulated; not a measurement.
{"formula": "CuNiIO6", "space_group": "P4_2nm", "property": "Bader charges", "method": {"name": "r²SCAN, with Bader's analysis of the density", "program": "our DFT code", "known_error": "In our tests on over 100 crystals, our DFT code's and VASP's mean charges of an element differed by 0.01 e in the median, and by about 0.3 e at most, in perchlorates, where our DFT code's match a calculation with all the electrons."}, "notes": ["A Bader charge is not an oxidation state: in a salt it's usually smaller, and in an alloy it also counts how the atoms share the space.", "Our own script averages the atoms' charges, and gives any maximum of the density on a bond between two like atoms of a non-metal or metalloid to those atoms.", "Electrons between the atoms, as in an electride, count as an atom's unless the density has a maximum there.", "The values leave out spin–orbit coupling.", "The remaining notes are on the crystal's structure and ground state.", "r²SCAN binds monovalent Cu in oxides too weakly against divalent Cu and the metal, by about 0.1 eV for each Cu atom in our test against measurement. So it makes Cu₂O unstable against CuO and Cu, though the real one is stable.", "Without a U, r²SCAN can turn an insulating oxide or halide with moments into a metal.", "r²SCAN can give a metal moments that are too large, or that the real one lacks, and can choose the wrong order."], "values": {"mean_charges_e": {"Cu": 1.48, "Ni": 1.45, "I": 3.52, "O": -1.08}, "mean_basin_volumes_Å3": {"Cu": 7.7, "Ni": 7.9, "I": 8.9, "O": 11.4}}, "structure": {"cell": {"a": 4.543, "c": 8.988}, "sites": [["Cu", "2a", 0, 0, 0], ["Ni", "2a", 0, 0, 0.3314], ["I", "2a", 0, 0, 0.6654], ["O", "4c", 0.1921, 0.1921, 0.8267], ["O", "4c", 0.1922, 0.1922, 0.5037], ["O", "4c", 0.2036, 0.2036, 0.1655]], "relaxed_in": "r²SCAN", "starting_structure": "a calculated one from the Alexandria database"}, "ground_state": {"method": "r²SCAN", "program": "our DFT code", "energy_above_hull_meV_per_atom": 4, "magnetic_order": "ferrimagnetic"}, "run_times": {"this_property": ["Our DFT code, r²SCAN single point with Bader charges (18 atoms, 486 k-points, spin-polarised): 69 s on 16 vCPUs (Intel Xeon)."]}}